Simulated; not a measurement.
{"formula": "Ce2YN3", "space_group": "Immm", "property": "orbital make-up of the electronic states", "method": {"name": "r²SCAN, with Löwdin's projections of the states", "program": "our DFT code", "known_error": "In our tests on 61 crystals, our DFT code and VASP agreed within 0.05 eV on a centre and 1 point on a share nine times in ten, but another choice of orbitals often changes a share by 10 to 60% of itself, and typically moves a centre by 0.1 eV, or by 0.3 for an early metal's d and 0.7 for a metal's p."}, "notes": ["Our DFT code projects the states on free atoms' orbitals, made orthogonal by Löwdin's method, and our own script averages over energy, so counts and shares are approximate.", "A shell's centre is the mean energy of the middle 80% of its filled states, over all its element's atoms, and its marks are the means around their 10% and 90% points. Its count includes its share of the bonds, so a formally empty shell has one too.", "What a shell has below the lowest energy that is counted, as in the 2s bands of N, O and F, is left out, so its count can be short.", "Energies are from the Fermi level, and states are counted down to −12 eV. A shell may have gaps between its marks, so its centre is a mean and needn't be a level. Weight in a distant band can pull a mark far out, and the centre too.", "Densities of states are of both spins, and are converged to about 5%, except beside narrow peaks and in dips. Those at the Fermi level are averaged over about 0.1 eV, so beside a steep edge they take in its tail.", "The rest of the states lies in shells that aren't named, such as most elements' outer s, or in no orbital, as between the atoms. Most metals' empty p shells aren't projected on, so their neighbours' counts and shares take in part of that weight.", "The d shells of Ce and Y are wide enough to take in part of the neighbours' states, so their weight in the filled states and at the Fermi level can be too high.", "These states are calculated without spin–orbit coupling, which would split Ce 4f.", "The remaining notes are on the crystal's structure and ground state.", "r²SCAN leaves the 4f electron of trivalent Ce at the Fermi level, which can make an insulator a metal. A partly filled 4f shell has several states in r²SCAN, and a calculation can end in one that is up to 0.1 eV per atom above the lowest.", "r²SCAN can give a metal moments that are too large, or that the real one lacks, and can choose the wrong order."], "caution": "The crystal's structure or ground state is in some doubt; see the notes after the results.", "structure": {"cell": {"a": 3.548, "b": 5.015, "c": 10.665}, "sites": [["Ce", "4i", 0, 0, 0.3337], ["Y", "2a", 0, 0, 0], ["N", "2d", 0.5, 0, 0.5], ["N", "4j", 0.5, 0, 0.1634]], "relaxed_in": "r²SCAN", "starting_structure": "a calculated one from the Alexandria database"}, "values": {"filled_shells": {"Ce 5d": {"electrons_per_atom": 1.7, "centre_eV": -3.01, "lower_mark_eV": -4.3, "upper_mark_eV": -0.8}, "Ce 4f": {"electrons_per_atom": 1.0, "centre_eV": -1.03, "lower_mark_eV": -3.1, "upper_mark_eV": -0.1}, "Y 4d": {"electrons_per_atom": 1.4, "centre_eV": -2.82, "lower_mark_eV": -4.0, "upper_mark_eV": -0.7}, "N 2p": {"electrons_per_atom": 4.0, "centre_eV": -2.98, "lower_mark_eV": -4.0, "upper_mark_eV": -2.1}}, "states_at_the_fermi_level_per_eV_per_atom": 0.74, "mean_states_per_eV_per_atom_in_ranges_from_the_fermi_level": {"−1.5 to 0 eV": 0.22, "−0.3 to 0 eV": 0.63, "0 to 0.3 eV": 0.62, "0 to 1.5 eV": 2.43}, "shares_at_the_fermi_level_percent": {"Ce 4f": 78, "Ce 5d": 13, "Y 4d": 5, "N 2p": 2, "the rest": 1}, "states_at_the_fermi_level_per_eV_per_atom_of_its_element": {"Ce 5d": 0.29, "Ce 4f": 1.74, "Y 4d": 0.24, "N 2p": 0.037}}, "ground_state": {"method": "r²SCAN", "program": "our DFT code", "energy_above_hull_meV_per_atom": 19, "magnetic_order": "ferromagnetic", "kind_of_order_is_decided_in_this_method": false}, "notes_on_the_results": {"notes": ["Within 1.5 eV of the Fermi level the density of states, per eV and atom and averaged over about 0.1 eV, is highest (4.27) at +0.95 eV. Unaveraged, it is under 0.002, as in a gap or a very light band, from about −1.43 to −1.23 eV.", "The remaining notes are on the crystal's structure and ground state.", "The magnetic order is undecided, since the lowest states are too close to rank with confidence."]}, "run_times": {"this_property": ["Our DFT code, r²SCAN single point with density of states (6 atoms, 11×11×11 k-mesh, 20×20×20 k-mesh for the density of states, spin-polarised): 87 s on 16 vCPUs (Intel Xeon)."]}}